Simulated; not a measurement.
{"formula": "InAsSe3", "space_group": "Cmc2_1", "property": "point defect", "of": {"defect": "Sn on As's site"}, "method": {"name": "HSE06 supercell at one k-point, with the atoms held where r²SCAN+rVV10 left them after a search in PBEsol, and corrected for its size", "program": "VASP 6.6.1, with our DFT code for the band gap and the permittivities, and pydefect 0.10.1 for the correction"}, "notes": ["Charges from +1 to −1 were calculated, in a supercell of 50 atoms whose images lie 10.1 Å apart. There, at one mean-value k-point, away from Γ, VASP relaxed nine defect structures with PBEsol, and then, with r²SCAN+rVV10, the best at each charge that the defect held. A relaxation stops, often at its first step in the second functional, once it is predicted to gain under 4 meV more in the first or 8 meV in the second, and that gain is counted. One that runs out of steps may have up to 50 meV left. The size correction (after Kumagai and Oba) uses a static permittivity of 11 to 65 by axis.", "Only the nearest neighbours are listed, so longer bonds may be left out."], "caution": "The crystal's structure or ground state is in some doubt; see the notes after the results.", "structure": {"cell": {"a": 3.855, "b": 19.414, "c": 6.598}, "sites": [["In", "4a", 0, 0.162, 0], ["As", "4a", 0, 0.3522, 0.0001], ["Se", "4a", 0, 0.0791, 0.3424], ["Se", "4a", 0, 0.2502, 0.6535], ["Se", "4a", 0, 0.4164, 0.3236]], "relaxed_in": "r²SCAN+rVV10", "starting_structure": "a calculated one from the Alexandria database"}, "values": {"host_band_gap_eV": 1.22, "stable_charges": [1, -1], "further_charges_may_be_stable": true, "transition_levels": [{"charges": "+1/-1", "above_valence_band_eV": 0.76, "below_conduction_band_eV": 0.46}]}, "ground_state": {"method": "r²SCAN+rVV10", "program": "our DFT code", "energy_above_hull_meV_per_atom": 4, "magnetic_order": "none"}, "notes_on_the_results": {"notes": ["VASP then ran HSE06 on three of the defect's structures and on the perfect cell, with the atoms held. Those are the states that were stable in r²SCAN or might become so, and the hybrid hasn't tested any other charge. The valence-band top is the perfect cell's highest level, moved by r²SCAN's step from its k-point to the true top, and the gap of 1.2 eV is HSE06's by our DFT code.", "As the Fermi level rises through the gap, the defect's charge goes from +1 to −1. (+1/−1) lies 0.76 eV above the valence-band top and 0.46 eV below the conduction-band bottom. It takes more than one electron at once, but there the charge 0 lies 0.05 eV higher, so near that a negative U isn't shown.", "Counting from the valence-band top, the study from r²SCAN+rVV10's energies, in the same gap, has (+1/−1) at 0.67 eV.", "At a charge of −1, it has 6 Se at 2.71 to 3.05 Å, where As had 6 Se at 2.47 to 3.03 Å. At a charge of +1, it has 6 Se at 2.62 to 2.90 Å, where As had 5 Se at 2.47 to 2.95 Å.", "The remaining notes are on the crystal's structure and ground state.", "The crystal's relaxation moved far from the starting structure.", "At its size, the gap in r²SCAN+rVV10 is typically 20 to 40% too narrow, by our tests, and can be under half the real one."], "on_the_method": {"known_error": "Twenty donors' levels were 0.13 eV from measured ones on average, but the eight deeper than 0.1 eV were 0.3 off and the worst 1.2."}}, "run_times": {"this_property": ["Our DFT code, r²SCAN single point, 2 runs (10 atoms): 11 s (36 k-points) and 25 s (144 k-points) on 4 vCPUs (AMD EPYC).", "Our DFT code, r²SCAN single point with band energies, 3 runs (10 atoms, 36 k-points): from 12 s (bands at 35 k-points) to 18 s (bands at 66 k-points) on 4 vCPUs (AMD EPYC), summing to 42 s.", "Our DFT code, HSE06 single point with band energies (10 atoms, 80 k-points, bands at 6 k-points): 5.1 min on 16 vCPUs (Intel Xeon).", "Our DFT code, r²SCAN single point with band energies (10 atoms, 135 k-points, bands at 4 k-points): 14 s on 4 vCPUs (Intel Xeon).", "Our DFT code, r²SCAN DFPT Γ-point phonons, permittivity and Born charges with their ground state (10 atoms, 135 k-points, 600-point k-mesh for the density and further k-points of its own for the field's response): 2.2 min on 16 vCPUs (Intel Xeon).", "pydefect, finite-size charge corrections, 10 runs: 2 to 3 s each on 4 vCPUs, summing to 21 s.", "Its runs, timed or not, include those on the perfect crystal, and the semilocal search for the defect's structures."]}}